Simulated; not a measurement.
{"material": "amorphous SiO₂/largely crystalline HfO₂ with an oxide layer of 75% Nb and 25% Th", "family": "dipole layers between amorphous silica and largely crystalline hafnia", "design": {"dopant": "Nb", "codopant": "Th", "share": 25}, "added_cations_1e14_per_cm2": {"Nb": 5.44, "Th": 1.81}, "method": "Learned potentials made this structure. NEP89 quenched the two films, and PET-MAD relaxed them, and then, with every mass set to 25 u, melted the middle of the stack at 5000 K, held it at 3200 K for 4.5 ps, cooled it to 1400 K in 9 ps and then to 100 K, and relaxed it. r²SCAN at 500 eV (PAW, Γ point, dipole correction) then relaxed it for up to 12 steps, towards 0.12 eV/Å. Atoms tagged 0 stayed where the potentials put them, and those tagged 2 moved as one body. The undoped stacks' and crystalline oxides' values were calculated beforehand in the DFT code, with the same PAW files. A threshold shift is the vacuum step of a blank, which is the same stack with a layer of HfO₂, less this stack's.", "check_against_measurements": "This method missed its check: for six elements, differences between mean shifts were 0.32 V off, where 0.25 was allowed and predicting no change gives 0.44. That supports a large change's direction, and not its size. The other quantities are unchecked. No measured shift was compared for Nb. No measured shift was compared for Th.", "limits": "There is no silicon channel, gate metal or fixed charge, and the layer was put at the interface by hand. The potentials have no explicit long-range electrostatics. PET-MAD's energies favour large dipoles more than r²SCAN's do, so it probably exaggerates differences between layers. The slab's free faces can set its gap. The melt's height is fixed by an assumed volume for each oxide, which the added thickness mostly repeats.", "note": "This is one small glass. Its step scatters from glass to glass by 0.6 to 1.2 V, depending on the layer, so only the mean of many is a prediction. A state's shares are as the DFT code divides it among the atoms, and another division would give other shares.", "zero_of_the_shifts": "The blank only adds HfO₂ to HfO₂, which should shift nothing, yet its vacuum step lies 0.26 ± 0.05 V from that of the stack with no layer, for an unknown cause. So the zero of these shifts is unsure by about that much, and those from the blank were mostly more negative than the measured ones. This layer's mean shift is negative from the blank and positive from the stack with no layer, so the calculation doesn't show which way it moves a threshold.", "threshold_shift_of_all_cells_V": {"mean": -0.131, "standard_error": 0.058, "cells": 126, "mean_from_the_stack_with_no_layer": 0.15}, "r2SCAN": {"vacuum_step_hafnia_less_silica_eV": -1.979, "slab_gap_eV": 3.784, "highest_filled_state_shares": {"O": 0.96, "Si": 0.02, "Hf": 0.0, "Nb": 0.02, "Th": 0.0}, "lowest_empty_state_shares": {"O": 0.33, "Si": 0.01, "Hf": 0.03, "Nb": 0.62, "Th": 0.02}, "threshold_shift_V": 0.354, "largest_force_left_eV_per_angstrom": 0.079, "dopants": {"Nb": {"effective_coordination_number": 4.82, "oxygen_bond_angstrom": 1.922, "share_of_its_oxygens_on_Si": 0.41, "share_of_its_oxygens_on_Hf": 0.41}, "Th": {"effective_coordination_number": 5.72, "oxygen_bond_angstrom": 2.329, "share_of_its_oxygens_on_Si": 0.38, "share_of_its_oxygens_on_Hf": 0.54}}, "Si_O_Si_bridges": 39, "oxygens_on_one_Si": 18, "O_O_bonds": 0}, "structure_from_the_learned_potentials": {"cell_angstrom": [10.5, 10.5, 30.0], "elements": "O Si O O O O O O O O O O O Si Si Si O O Si Si O O O O Si Si O Si Si O Si O Si O O O O Si O Si Si O O O Si O O O O O Si O O O O O O O Si O Si O Si O O Si Si Si Si O O O O Hf O O O Hf O O O Hf O O Hf O O Hf Hf O O Hf O O O O Hf O O O O Hf Hf O Hf O Hf Hf O Hf O O O Hf O O Hf O O Hf O O O Hf Hf O Hf O O O O Hf Hf O O Hf O O O O O Hf O O O O O O Nb O O Nb Th O Nb O Nb O Nb O O O O O O O Th Nb O O O", "tags": "100110001110111100110010000011100110110001111101011010011110000111001100121121222111221122211111122121222221211212221121221121112212211221112221111111111111111111111111111", "positions_angstrom": [[6.962, 0.527, 12.0], [8.002, 7.991, 6.134], [7.133, 3.147, 7.505], [7.85, 6.564, 9.604], [0.888, 7.022, 10.511], [8.863, 3.274, 5.597], [6.727, 7.056, 5.747], [1.797, 2.548, 8.584], [0.631, 9.43, 11.858], [4.466, 5.695, 13.004], [2.986, 8.179, 9.795], [3.029, 1.208, 6.67], [8.138, 6.106, 18.593], [7.445, 1.96, 11.434], [9.161, 6.108, 13.182], [0.87, 9.875, 13.413], [7.755, 9.486, 5.472], [6.931, 1.698, 5.248], [4.234, 4.973, 11.57], [6.194, 2.617, 13.719], [6.109, 5.636, 7.88], [7.339, 0.576, 7.608], [9.073, 4.837, 12.203], [2.779, 5.827, 8.485], [5.842, 5.8, 6.293], [6.678, 1.872, 8.375], [9.803, 2.257, 8.053], [6.895, 0.259, 6.05], [4.444, 8.795, 9.489], [1.584, 0.869, 13.347], [10.432, 8.14, 11.205], [10.271, 7.116, 8.265], [10.006, 3.238, 6.734], [0.94, 1.544, 10.561], [3.564, 3.455, 11.724], [5.298, 10.439, 6.052], [5.508, 5.253, 10.506], [7.086, 6.648, 15.304], [10.113, 4.796, 7.18], [2.876, 5.554, 6.886], [8.895, 7.682, 8.923], [7.154, 2.068, 9.868], [7.714, 6.366, 13.848], [5.14, 9.559, 10.717], [9.946, 3.594, 11.694], [10.287, 5.811, 14.31], [8.03, 8.326, 7.718], [2.967, 5.818, 11.025], [1.516, 6.285, 6.301], [0.835, 3.4, 12.498], [0.455, 5.045, 15.557], [4.183, 9.732, 8.217], [5.522, 3.648, 14.719], [0.881, 2.665, 6.085], [4.234, 6.1, 6.162], [9.387, 8.681, 10.078], [1.744, 8.69, 14.069], [6.543, 3.092, 12.214], [2.351, 6.698, 9.85], [3.01, 3.944, 6.692], [10.464, 6.344, 6.841], [6.355, 4.455, 5.478], [4.367, 0.51, 7.255], [9.904, 10.132, 14.154], [9.002, 2.256, 11.746], [6.25, 6.21, 9.379], [2.219, 2.569, 7.004], [7.271, 3.165, 5.892], [0.368, 2.492, 9.31], [5.453, 7.594, 9.226], [9.401, 7.14, 5.835], [5.075, 1.674, 8.158], [5.627, 7.349, 15.28], [9.186, 10.13, 24.324], [3.977, 7.535, 21.084], [2.214, 8.889, 19.562], [5.685, 8.667, 22.931], [9.073, 6.516, 20.499], [2.186, 0.89, 22.744], [2.186, 3.415, 22.933], [7.436, 0.924, 24.7], [6.663, 4.656, 17.996], [2.371, 6.536, 18.455], [4.715, 4.465, 17.277], [7.435, 7.548, 23.221], [3.934, 6.174, 24.692], [7.511, 2.182, 21.2], [5.806, 1.443, 20.525], [2.186, 10.132, 24.326], [3.937, 8.982, 24.752], [9.184, 0.884, 22.741], [5.686, 8.15, 19.999], [7.347, 7.69, 21.031], [4.746, 0.468, 16.415], [5.616, 6.11, 19.396], [8.186, 3.461, 18.611], [4.777, 2.435, 16.139], [3.936, 0.924, 24.696], [2.186, 8.665, 22.933], [3.821, 2.019, 21.162], [5.686, 6.141, 22.739], [2.826, 4.833, 17.376], [3.936, 2.299, 23.225], [9.186, 3.41, 22.936], [5.686, 4.884, 24.321], [7.433, 3.734, 24.751], [3.934, 7.551, 23.222], [2.187, 3.137, 20.443], [7.435, 8.982, 24.747], [5.742, 9.299, 16.304], [3.297, 4.86, 20.645], [0.437, 3.731, 24.751], [1.695, 3.737, 18.616], [5.687, 10.133, 24.324], [9.187, 8.661, 22.933], [0.433, 6.172, 24.701], [9.125, 3.278, 20.417], [2.054, 5.583, 15.634], [9.189, 6.134, 22.74], [2.778, 10.452, 20.713], [2.18, 6.139, 22.742], [3.936, 3.734, 24.75], [6.539, 2.614, 17.148], [2.25, 6.698, 20.456], [0.435, 7.545, 23.226], [3.527, 8.271, 16.427], [5.596, 4.899, 20.916], [4.71, 10.089, 20.406], [0.436, 8.981, 24.752], [7.435, 6.175, 24.692], [0.444, 2.538, 21.165], [2.185, 4.883, 24.324], [7.434, 2.297, 23.226], [0.471, 7.316, 21.15], [2.151, 1.263, 19.464], [0.436, 2.296, 23.225], [5.686, 3.416, 22.93], [5.58, 3.313, 19.718], [7.617, 4.85, 20.904], [10.241, 4.924, 20.224], [5.688, 0.89, 22.744], [9.186, 4.882, 24.324], [0.434, 0.922, 24.696], [1.848, 10.374, 17.118], [0.404, 3.47, 15.683], [3.601, 0.816, 11.668], [10.263, 5.589, 16.943], [6.883, 9.73, 14.476], [5.108, 10.434, 12.403], [7.457, 10.432, 16.718], [5.877, 8.58, 18.15], [2.062, 8.626, 17.54], [0.908, 1.899, 17.247], [9.588, 7.419, 12.377], [9.302, 7.147, 17.437], [5.092, 1.404, 13.794], [2.164, 2.045, 11.932], [9.318, 1.314, 16.393], [8.024, 1.53, 17.898], [4.459, 9.059, 13.407], [7.193, 5.352, 16.236], [7.606, 1.967, 14.323], [10.314, 3.79, 10.106], [9.626, 7.962, 19.046], [2.882, 2.861, 16.487], [0.478, 8.076, 16.784], [3.44, 7.22, 14.238], [8.29, 0.317, 14.918], [8.033, 7.775, 16.124], [6.936, 0.619, 19.137], [9.646, 1.659, 18.969]]}, "structure_after_r2SCAN": {"cell_angstrom": [10.5, 10.5, 30.0], "elements": "O Si O O O O O O O O O O O Si Si Si O O Si Si O O O O Si Si O Si Si O Si O Si O O O O Si O Si Si O O O Si O O O O O Si O O O O O O O Si O Si O Si O O Si Si Si Si O O O O Hf O O O Hf O O O Hf O O Hf O O Hf Hf O O Hf O O O O Hf O O O O Hf Hf O Hf O Hf Hf O Hf O O O Hf O O Hf O O Hf O O O Hf Hf O Hf O O O O Hf Hf O O Hf O O O O O Hf O O O O O O Nb O O Nb Th O Nb O Nb O Nb O O O O O O O Th Nb O O O", "tags": "100110001110111100110010000011100110110001111101011010011110000111001100121121222111221122211111122121222221211212221121221121112212211221112221111111111111111111111111111", "positions_angstrom": [[7.121, 0.441, 11.938], [8.002, 7.991, 6.134], [7.133, 3.147, 7.505], [7.872, 6.546, 9.592], [0.95, 6.987, 10.505], [8.863, 3.274, 5.597], [6.727, 7.056, 5.747], [1.797, 2.548, 8.584], [0.72, 9.356, 11.913], [4.54, 5.626, 13.044], [3.045, 8.174, 9.84], [3.029, 1.208, 6.67], [8.575, 6.166, 18.838], [7.546, 1.913, 11.425], [9.444, 6.033, 13.344], [1.087, 9.811, 13.442], [7.755, 9.486, 5.472], [6.931, 1.698, 5.248], [4.305, 4.937, 11.587], [6.42, 2.427, 13.835], [6.109, 5.636, 7.88], [7.339, 0.576, 7.608], [9.242, 4.763, 12.377], [2.779, 5.827, 8.485], [5.842, 5.8, 6.293], [6.678, 1.872, 8.375], [9.803, 2.257, 8.053], [6.895, 0.259, 6.05], [4.488, 8.789, 9.468], [1.723, 0.828, 13.326], [10.501, 8.079, 11.241], [10.271, 7.116, 8.265], [10.006, 3.238, 6.734], [0.991, 1.489, 10.535], [3.652, 3.413, 11.689], [5.298, 10.439, 6.052], [5.586, 5.22, 10.529], [7.431, 6.664, 15.571], [10.113, 4.796, 7.18], [2.876, 5.554, 6.886], [8.895, 7.682, 8.923], [7.146, 2.086, 9.879], [8.073, 6.323, 14.14], [5.26, 9.614, 10.599], [10.058, 3.544, 11.73], [10.667, 5.734, 14.384], [8.03, 8.326, 7.718], [3.069, 5.809, 11.025], [1.516, 6.285, 6.301], [0.958, 3.315, 12.499], [0.844, 5.03, 15.671], [4.183, 9.732, 8.217], [5.785, 3.455, 14.88], [0.881, 2.665, 6.085], [4.234, 6.1, 6.162], [9.411, 8.608, 10.144], [2.081, 8.693, 14.055], [6.701, 2.982, 12.34], [2.421, 6.684, 9.869], [3.01, 3.944, 6.692], [10.464, 6.344, 6.841], [6.355, 4.455, 5.478], [4.367, 0.51, 7.255], [10.203, 10.039, 14.334], [9.104, 2.214, 11.703], [6.278, 6.187, 9.384], [2.219, 2.569, 7.004], [7.271, 3.165, 5.892], [0.38, 2.47, 9.319], [5.467, 7.562, 9.229], [9.401, 7.14, 5.835], [5.075, 1.674, 8.158], [5.975, 7.381, 15.508], [9.657, 10.22, 24.608], [4.45, 7.59, 21.372], [2.715, 8.91, 19.832], [6.156, 8.756, 23.215], [9.549, 6.6, 20.738], [2.656, 0.979, 23.028], [2.657, 3.504, 23.217], [7.907, 1.013, 24.984], [7.077, 4.71, 18.309], [2.766, 6.581, 18.688], [5.076, 4.488, 17.603], [7.906, 7.638, 23.505], [4.405, 6.264, 24.976], [7.976, 2.254, 21.482], [6.268, 1.517, 20.815], [2.657, 10.221, 24.61], [4.408, 9.072, 25.036], [9.655, 0.974, 23.025], [6.138, 8.226, 20.279], [7.819, 7.782, 21.298], [5.16, 0.543, 16.643], [6.071, 6.179, 19.686], [8.648, 3.525, 18.852], [5.175, 2.513, 16.492], [4.407, 1.014, 24.98], [2.657, 8.754, 23.218], [4.302, 2.114, 21.448], [6.157, 6.23, 23.023], [3.18, 4.861, 17.592], [4.406, 2.389, 23.509], [9.656, 3.499, 23.22], [6.157, 4.973, 24.605], [7.904, 3.824, 25.035], [4.405, 7.64, 23.507], [2.649, 3.186, 20.695], [7.906, 9.072, 25.032], [6.113, 9.338, 16.566], [3.725, 4.932, 20.895], [0.908, 3.821, 25.035], [2.094, 3.773, 18.875], [6.158, 10.222, 24.608], [9.658, 8.751, 23.217], [0.904, 6.262, 24.985], [9.572, 3.342, 20.655], [2.428, 5.591, 15.814], [9.66, 6.223, 23.024], [3.233, 10.48, 20.98], [2.651, 6.228, 23.026], [4.407, 3.823, 25.034], [6.965, 2.68, 17.435], [2.71, 6.783, 20.71], [0.906, 7.634, 23.51], [3.878, 8.375, 16.62], [6.048, 4.984, 21.214], [5.171, 10.156, 20.717], [0.907, 9.07, 25.036], [7.906, 6.265, 24.976], [0.904, 2.627, 21.437], [2.656, 4.972, 24.608], [7.905, 2.386, 23.51], [0.94, 7.392, 21.436], [2.637, 1.308, 19.749], [0.907, 2.386, 23.509], [6.156, 3.506, 23.214], [6.051, 3.394, 20.012], [8.066, 4.923, 21.17], [10.672, 4.994, 20.472], [6.159, 0.98, 23.028], [9.657, 4.971, 24.608], [0.904, 1.011, 24.98], [2.154, 10.374, 17.48], [0.828, 3.457, 15.839], [3.714, 0.761, 11.692], [10.601, 5.562, 17.044], [7.256, 9.682, 14.766], [5.278, 10.378, 12.335], [7.848, 10.457, 16.984], [6.223, 8.643, 18.422], [2.439, 8.602, 17.776], [1.288, 1.933, 17.481], [9.768, 7.33, 12.472], [9.742, 7.135, 17.638], [5.349, 1.209, 13.787], [2.266, 1.982, 11.884], [9.701, 1.353, 16.616], [8.432, 1.58, 18.139], [4.883, 8.878, 13.302], [7.459, 5.366, 16.507], [7.863, 1.853, 14.446], [10.379, 3.782, 10.134], [10.211, 7.93, 19.24], [3.252, 2.895, 16.758], [0.914, 8.029, 16.92], [3.796, 7.254, 14.362], [8.64, 0.287, 15.153], [8.399, 7.762, 16.396], [7.368, 0.683, 19.412], [10.07, 1.704, 19.201]]}, "run_times": ["melt and quench of 2 cells with the learned potential PET-MAD, 64 runs (171 atoms): 2,318 to 5,538 s each on 4 vCPUs (AMD EPYC, Intel Xeon).", "r²SCAN relaxation, 128 runs (171 atoms): 137 to 704 s each on 16 vCPUs (AMD EPYC, Intel Xeon).", "HSE06 single point, 4 runs (171 atoms): 494 to 1,164 s each on 16 vCPUs (AMD EPYC, Intel Xeon)."]}